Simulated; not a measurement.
{"formula": "BaTaVO6", "space_group": "P3", "property": "piezoelectric response", "method": {"name": "r²SCAN, from the Berry phases and stresses of strained cells, the Born charges and the vibrations at Γ, at 0 K", "program": "dft", "known_error": "In our tests of r²SCAN on three crystals like wurtzite, d₃₃ was 2 to 20% from the measured one, and a soft crystal's coefficients, or those whose electrons' and atoms' parts largely cancel, can be much further off."}, "notes": ["The coefficients are the independent ones of one domain, in Voigt's notation, with x along a and y in the plane of a and b. e is for a held strain, and d for a free crystal. Both change sign in the inverted crystal.", "The values leave out spin–orbit coupling.", "The remaining notes are on the crystal's structure and ground state.", "In our tests on thirteen oxides of pentavalent V, the gap in r²SCAN was from 13% narrower than the measured one to 30% wider, and more often wider."], "caution": "Some of these results are doubtful; see the notes after them.", "structure": {"cell": {"a": 5.196, "c": 5.696}, "sites": [["Ba", "1a", 0, 0, 0], ["Ta", "1b", "1/3", "2/3", 0.4582], ["V", "1c", "2/3", "1/3", 0.5405], ["O", "3d", 0.398, 0.0158, 0.3049], ["O", "3d", 0.4083, 0.3977, 0.6917]], "relaxed_in": "r²SCAN", "starting_structure": "a calculated one from the Alexandria database"}, "values": {"largest_longitudinal_e_C_per_m2": 0.59, "largest_longitudinal_d_pC_per_N": 8.4, "largest_shear_d_pC_per_N": 16.6, "size_of_hydrostatic_d_pC_per_N": 4.1, "largest_longitudinal_g_mV_m_per_N": 45.2, "largest_thickness_coupling_k2_percent": 1.5, "largest_shear_thickness_coupling_k2_percent": 2.8, "largest_clamped_film_e31f_C_per_m2": 0.73, "largest_harvesting_figure_GPa": 2.5, "e_C_per_m2": {"e11": -0.19, "e14": -0.08, "e15": 0.19, "e22": 0.38, "e31": 0.33, "e33": 0.35}, "d_pC_per_N": {"d11": -4.0, "d14": -9.5, "d15": 9.1, "d22": 5.0, "d31": 0.6, "d33": 2.9}, "elastic_constants_GPa": {"C11": 201, "C12": 98.5, "C13": 50.3, "C33": 99.2, "C44": 32.7, "C14": -4.8, "C15": 19.2}}, "ground_state": {"method": "r²SCAN", "program": "dft", "energy_above_hull_meV_per_atom": 78, "magnetic_order": "none"}, "notes_on_the_results": {"notes": ["The longitudinal e is largest in size along (x, y, z) = (0.14, 0.89, 0.44), at +0.59 C/m². Of that, −0.06 comes from the electrons with the atoms held, and +0.65 from the atoms' shifts, to which the vibration at 231 cm⁻¹ (76% O and 19% Ta, by kinetic energy) gives +0.34.", "A plate's most nearly longitudinal thickness vibration has a coupling k² of up to 1.5%, with the plate's normal along (x, y, z) = (0.19, 0.51, 0.84). Along it, the static permittivity with the cell held is 13.4, and the stiffness against stretching is 107 GPa. A shear thickness vibration's k² is up to 2.8%, with the normal along (x, y, z) = (−0.30, 0.80, 0.52). Its motion is along (x, y, z) = (0.90, 0.22, 0.38), with an e of 0.38 C/m² in size and a stiffness at zero field of 28.2 GPa. The static permittivity along that normal is 19.9.", "In a film that its substrate holds in the plane, the transverse coefficient e₃₁,f, which is the charge on its faces for a stretch in the plane, is up to 0.73 C/m² in size, with the film's normal along (x, y, z) = (0.23, 0.97, 0.00). With that normal, e₃₁,f is −0.72 C/m² for a stretch along (x, y, z) = (0.96, −0.23, −0.19), against −0.10 for one across that. Of the −0.72, +0.02 comes from the electrons with the atoms held, and −0.74 from the atoms' shifts, to which the vibration at 231 cm⁻¹ (76% O and 19% Ta, by kinetic energy) gives −0.68. The harvesting figure e₃₁,f²/ε is up to 2.5 GPa, with the normal along (x, y, z) = (0.23, 0.97, 0.00), where the film's relative permittivity is 24.2.", "In size, the largest longitudinal d is 8.4 pC/N, along (x, y, z) = (0.21, 0.90, 0.38). The largest voltage coefficient g of a plate with electrodes on its faces, which is d over the free crystal's permittivity, both along its normal, is 45.2 mV m/N, along (x, y, z) = (0.17, 0.76, 0.63). The largest shear coefficient of any cut is 16.6 pC/N in size, with the field along (x, y, z) = (−0.33, 0.92, 0.21), and the shear in a plane that contains the field. The hydrostatic coefficient, which is the polarisation that an equal pressure on all sides gives, is 4.1 pC/N in size. For a field along the polar axis, in whichever sense gives the larger result, the least of the three principal strain coefficients is 0.6 pC/N. That is no further from zero than its error of 0.8 pC/N, so its sign isn't settled."]}, "run_times": {"this_property": ["r²SCAN DFPT Γ-point phonons, permittivity and Born charges with their ground state (9 atoms, 135 k-points, further k-points of its own for the field's response): 31 s on 16 vCPUs (Intel Xeon).", "r²SCAN single point with Berry-phase polarisation, 5 runs (9 atoms, 5×5×5 k-mesh): 13 to 25 s each on 4 vCPUs (Intel Xeon), summing to 1.8 min.", "Together these used 15 vCPU-minutes."]}}